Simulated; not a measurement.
{"formula": "Mg2AgGa", "space_group": "P4/mmm", "property": "relaxed structure and formation energy", "method": {"name": "r²SCAN", "program": "dft", "known_error": "On alloys and other crystals with few anions or none in our tests, it missed measured formation enthalpies by 0.05 eV per atom and volumes by 1.5% on average. Its competing phases and elements may have used any of our builds. Put on one zero, their energies agreed within 0.13 meV per atom in nine of ten, but about one magnetic run in fifty ended in another state."}, "notes": ["A learned potential took the relaxation's first steps, and DFT finished it. No distortion of lower symmetry was looked for, except any that an order of spins or orbitals brings, so the crystal may be unstable against one.", "The hull is built from a list of measured and predicted phases of these elements, in the same method. Most of those were relaxed by a learned potential and then loosely by DFT, which in a few left the potential's cell as it was.", "In our tests the cohesive energies of 22 transition metals missed by 0.4 eV per atom on average, and a compound carries its elements' errors in proportion.", "The states at the Fermi level are averaged over about 0.1 eV.", "The formation energy is relative to hcp Mg, fcc Ag and α-Ga.", "Our list of phases has no other structure of this formula, so none was compared."], "values": {"formation_energy_eV_per_atom": -0.162, "energy_above_hull_meV_per_atom": 30, "cohesive_energy_eV_per_atom": 2.44, "band_gap_eV": 0.0, "states_at_fermi_level_per_eV_per_atom": 0.3, "unenhanced_sommerfeld_coefficient_mJ_per_K2_per_mol_of_atoms": 0.7, "density_g_per_cm3": 5.14, "volume_Å3_per_atom": 18.28, "magnetic_order": "none", "dimensions_of_bonding": 3, "is_polar": false, "nearest_neighbours_Å": {"Mg–Ag": 2.87, "Mg–Ga": 2.88}, "neighbours": {"Mg": "4 Ag at 2.87 Å, 4 Ga at 2.88 Å and 6 Mg (1 at 3.21, 1 at 3.28 and 4 at 3.36 Å)", "Ag": "8 Mg at 2.87 Å, 2 Ga at 3.25 Å and 4 Ag at 3.36 Å", "Ga": "8 Mg at 2.88 Å and 2 Ag at 3.25 Å"}, "shortest_distances_of_other_pairs_Å": {"Ga–Ga": 3.36}, "lowest_mixture_of_other_formulas": [{"formula": "MgAg", "space_group": "Pm-3m", "share_of_atoms": 0.5, "formation_energy_eV_per_atom": -0.211, "structure_is_from": "the Materials Project"}, {"formula": "MgGa", "space_group": "Cmcm", "share_of_atoms": 0.5, "formation_energy_eV_per_atom": -0.173, "structure_is_by_analogy": true}], "energy_above_that_mixture_meV_per_atom": 30}, "structure": {"cell": {"a": 3.355, "c": 6.495}, "sites": [["Mg", "2g", 0, 0, 0.2473], ["Ag", "1c", 0.5, 0.5, 0], ["Ga", "1d", 0.5, 0.5, 0.5]], "relaxed_in": "r²SCAN", "before_relaxation": {"source": "a calculated one from the Alexandria database", "space_group": "P4/mmm", "cell": {"a": 3.476, "c": 6.217}, "sites": [["Mg", "2g", 0, 0, 0.2483], ["Ag", "1c", 0.5, 0.5, 0], ["Ga", "1d", 0.5, 0.5, 0.5]]}}, "notes_on_the_results": {"notes": ["The relaxed crystal is itself among the listed phases, one from Alexandria.", "No moments survive from a start with parallel spins."]}, "run_times": {"relaxation_and_ground_state": ["The learned potential PET-MAD, first guess at the structure, which DFT may not use (4 atoms): 16 s on 4 vCPUs (AMD EPYC).", "r²SCAN single point, 3 runs (4 atoms): from 5 s (432 k-points, light settings) to 7 s (432 k-points, spin-polarised, light settings) on 4 vCPUs (AMD EPYC), summing to 18 s.", "r²SCAN relaxation (4 atoms, 512 k-points, 7 steps): 11 s on 4 vCPUs (AMD EPYC).", "r²SCAN relaxation (4 atoms, 2,744 k-points, 7 steps): 14 s on 16 vCPUs (AMD EPYC).", "r²SCAN single point with band energies (4 atoms, 576 k-points, bands at 269 k-points): 9 s on 4 vCPUs (AMD EPYC).", "Together these used 7.3 vCPU-minutes."]}}